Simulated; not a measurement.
{"formula": "Sr2Ga2Al", "space_group": "C2/m", "property": "Bader charges", "method": {"name": "r²SCAN, with Bader's analysis of the density", "program": "our DFT code", "known_error": "In our tests on over 100 crystals, our DFT code's and VASP's mean charges of an element differed by 0.01 e in the median, and by about 0.3 e at most, in perchlorates, where our DFT code's match a calculation with all the electrons."}, "notes": ["Sites are numbered by element in the order of the structure's list, and are given only where an element's atoms differ by 0.05 e or more.", "A Bader charge is not an oxidation state: in a salt it's usually smaller, and in an alloy it also counts how the atoms share the space.", "Our own script averages the atoms' charges, and gives any maximum of the density on a bond between two like atoms of a non-metal or metalloid to those atoms.", "Electrons between the atoms, as in an electride, count as an atom's unless the density has a maximum there."], "structure": {"cell": {"a": 11.556, "b": 4.627, "c": 11.465, "beta": 118.99}, "sites": [["Sr", "4i", 0.0043, 0, 0.3314], ["Sr", "4i", 0.1908, 0, 0.1085], ["Ga", "4i", 0.3546, 0, 0.447], ["Ga", "4i", 0.4904, 0, 0.1143], ["Al", "4i", 0.2821, 0, 0.6461]], "relaxed_in": "r²SCAN", "starting_structure": "a calculated one from the Alexandria database"}, "values": {"mean_charges_e": {"Sr": 1.29, "Ga": -1.39, "Al": 0.2}, "charges_of_unlike_sites_e": {"Ga1": -1.28, "Ga2": -1.49}, "mean_basin_volumes_Å3": {"Sr": 21.5, "Ga": 34.6, "Al": 21.8}}, "ground_state": {"method": "r²SCAN", "program": "our DFT code", "energy_above_hull_meV_per_atom": 26, "magnetic_order": "none"}, "run_times": {"this_property": ["Our DFT code, r²SCAN single point with Bader charges (10 atoms, 450 k-points): 19 s on 16 vCPUs (AMD EPYC)."]}}